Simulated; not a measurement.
{"formula": "BiGeTe3", "space_group": "P-31m", "property": "point defect", "of": {"defect": "F on Te's site"}, "method": {"name": "HSE06 supercell at one k-point, with the atoms held where r²SCAN+rVV10 left them after a search in PBEsol, and corrected for its size", "program": "VASP 6.6.1, with our DFT code for the band gap and the permittivities, our DFT code for the step to the valence-band top, and pydefect 0.10.1 for the correction", "known_error": "Twenty donors' levels were 0.13 eV from measured ones on average, but the eight deeper than 0.1 eV were 0.3 off and the worst 1.2. Any check of this hybrid's levels against measurement, here or in the notes, used r²SCAN's step from the supercell's highest filled level to the valence-band top. None was repeated with the hybrid's own step, which is used here. That step is calculated in our DFT code, and is taken to be the same in VASP."}, "notes": ["Charges from +1 to −1 were calculated, in a supercell of 50 atoms whose images lie 10.3 Å apart. There, at one mean-value k-point, away from Γ, VASP relaxed eleven defect structures with PBEsol, and then, with r²SCAN+rVV10, the best at each charge that the defect held. A relaxation stops, often at its first step in the second functional, once it is predicted to gain under 4 meV more in the first or 8 meV in the second, and that gain is counted. One that runs out of steps may have up to 50 meV left. The size correction (after Kumagai and Oba) uses a static permittivity of 11 to 36 by axis, from our DFT code's perturbation theory with r²SCAN. That functional gives this crystal a direct gap of only 0.54 eV, so the permittivity is a rough one, from a coarse k-mesh that avoids the points of high symmetry.", "Only the nearest neighbours are listed, so longer bonds may be left out.", "The remaining notes are on the crystal's structure and ground state.", "Without spin–orbit coupling, the gap in r²SCAN+rVV10 of a compound of Pb, Bi or Po can be far wider than the real one, as it is in PbTe and Bi₂Te₃.", "With spin–orbit coupling a gap in r²SCAN+rVV10 is usually too narrow, so it needn't be nearer the real one than the gap without."], "values": {"host_band_gap_eV": 0.75, "stable_charges": [1, -1], "transition_levels": [{"charges": "+1/-1", "above_valence_band_eV": 0.37, "below_conduction_band_eV": 0.37}]}, "structure": {"cell": {"a": 7.359, "c": 7.258}, "sites": [["Bi", "2c", "1/3", "2/3", 0], ["Ge", "2e", 0, 0, 0.1661], ["Te", "6k", 0.3349, 0, 0.277]], "relaxed_in": "r²SCAN+rVV10", "starting_structure": "a calculated one, made by putting other elements into a structure from the Materials Project or the Crystallography Open Database and relaxing it with the learned potential PET-OMat"}, "ground_state": {"method": "r²SCAN+rVV10", "program": "our DFT code", "energy_above_hull_meV_per_atom": 0, "magnetic_order": "none"}, "notes_on_the_results": {"notes": ["VASP then ran HSE06 on two of the defect's structures and on the perfect cell, with the atoms held. Those are the states that were stable in r²SCAN or might become so, and the hybrid hasn't tested any other charge. The valence-band top is the perfect cell's highest level, moved by HSE06's own step from its k-point to the true top, and the gap of 0.7 eV is HSE06's by our DFT code. Spin–orbit coupling is left out, and may narrow that gap by up to about 1 eV. The step from the perfect cell's highest filled level to the valence-band top is 0.36 eV, by two HSE06 runs in our DFT code on r²SCAN+rVV10's structures: the perfect supercell at its one k-point, and the crystal's own cell on a k-mesh. Having only one k-point shifts that level, usually downwards through the exact exchange, and counting the step from it cancels that error.", "As the Fermi level rises through the gap, the defect's charge goes from +1 to −1. (+1/−1) lies 0.37 eV above the valence-band top and 0.37 eV below the conduction-band bottom. It takes more than one electron at once (negative U), and there the charge 0 lies 0.36 eV higher by a hydrogen-like estimate.", "Counting from the valence-band top, the study from r²SCAN+rVV10's energies, in the same gap, has (+1/−1) at 0.27 eV.", "At a charge of +1, it has 1 Ge at 1.83 Å, where Te had 1 Ge at 2.59 Å, and lies 1.0 Å off the site. At a charge of −1, it has 2 Bi at 2.39 Å and 1 Ge at 2.78 Å, where Te had 1 Ge at 2.59 Å, and lies 1.3 Å off the site, and 2 Ge atoms have moved 0.6 to 0.7 Å towards the defect's site."]}, "run_times": {"this_property": ["Our DFT code, r²SCAN single point, 2 runs (10 atoms): 6 s (36 k-points) and 9 s (5×5×5 k-mesh) on 4 vCPUs (AMD EPYC).", "Our DFT code, r²SCAN single point with band energies (10 atoms, 81 k-points, bands at 66 k-points): 9 s on 16 vCPUs (AMD EPYC).", "Our DFT code, r²SCAN single point with band energies, 2 runs (10 atoms, 81 k-points): 10 s (bands at 22 k-points) and 10 s (bands at 21 k-points) on 4 vCPUs (AMD EPYC).", "Our DFT code, HSE06 single point with band energies (10 atoms, 4×4×4 k-mesh, bands at 1 k-point): 49 s on 16 vCPUs (AMD EPYC).", "Our DFT code, r²SCAN single point with band energies (10 atoms, 4×4×4 k-mesh, bands at 4 k-points): 7 s on 4 vCPUs (Intel Xeon Platinum 8488C).", "Our DFT code, r²SCAN DFPT permittivity and Born charges with their ground state (10 atoms, 3×3×3 k-mesh): 6.8 min on 4 vCPUs (Intel Xeon 6975P-C).", "Our DFT code, r²SCAN DFPT Γ-point phonons with their ground state (10 atoms, 3×3×3 k-mesh): 20 min on 4 vCPUs (AMD EPYC 9R45).", "pydefect, finite-size charge corrections, 12 runs: 2 to 3 s each on 4 vCPUs (AMD EPYC), summing to 28 s.", "Our DFT code, HSE06 single point of the perfect supercell for the step to the valence-band top (50 atoms, 1 k-point): 51 s on 16 vCPUs (Intel Xeon).", "Our DFT code, HSE06 single point with band edges for the step to the valence-band top (10 atoms, 64 k-points): 28 s on 16 vCPUs (Intel Xeon).", "Its runs, timed or not, include those on the perfect crystal, and the semilocal search for the defect's structures."]}}